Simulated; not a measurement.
{"formula": "Mg2GaSbN4", "space_group": "Pmn2_1", "property": "refractive index and optical absorption", "method": {"name": "r²SCAN by independent particles, moved to HSE06's gap, without excitons, local fields, phonons or spin–orbit coupling", "program": "dft", "known_error": "In our tests on 54 crystals with direct gaps over 1.2 eV, it missed the refractive index measured below the gap by 3% on average, while Abbe numbers were about a quarter too high, and absorption near the edge was often only half the measured."}, "notes": ["If p, d or f levels of Sb form a band edge, spin–orbit coupling mixes them, which can shrink the spread between polarisations.", "The onsets share the error of HSE06's gap. In our tests on 150 semiconductors to which it gave 1 to 4 eV, HSE06 missed the measured gap by 0.3 eV on average, and was up to about 1 eV too narrow in ionic ones.", "The remaining notes are on the crystal's structure and ground state.", "The gap in r²SCAN is typically 20 to 30% too narrow, by our tests."], "structure": {"cell": {"a": 6.55, "b": 5.872, "c": 5.339}, "sites": [["Mg", "4b", 0.2497, 0.1658, 0], ["Ga", "2a", 0, 0.3377, 0.4948], ["Sb", "2a", 0, 0.6579, 0.9945], ["N", "2a", 0, 0.3436, 0.1298], ["N", "2a", 0, 0.6499, 0.6211], ["N", "4b", 0.2482, 0.1757, 0.6062]], "relaxed_in": "r²SCAN", "starting_structure": "a calculated one from the Alexandria database"}, "values": {"refractive_index_at_long_wavelengths": 2.21, "electronic_permittivity": 4.87, "refractive_index_at_589_nm": 2.31, "refractive_index_at_589_nm_by_polarisation": {"along a": 2.34, "along b": 2.27, "along c": 2.33}, "birefringence_at_long_wavelengths": 0.045, "birefringence_at_589_nm": 0.068, "abbe_number": null, "onset_of_direct_absorption_at_1_per_μm_eV": 2.68, "onset_above_band_gap_eV": 0.04, "onset_of_direct_absorption_at_10_per_μm_eV": 3.64, "direct_absorption_at_589_nm_per_μm": 0, "efficiency_of_an_ideal_solar_cell_0.5_μm_thick_by_direct_absorption_percent": 8.9}, "ground_state": {"method": "r²SCAN", "program": "dft", "energy_above_hull_meV_per_atom": 3, "magnetic_order": "none"}, "notes_on_the_results": {"notes": ["Every transition is moved up by 0.79 eV, which makes the least direct gap 2.64 eV, as in HSE06. That is also its band gap.", "The transition across r²SCAN's least direct gap, at Γ, is allowed: its Kane energy 2|p|²/m is 2.6 eV, as a mean over polarisations (7.7 along a, 0.00 along b and 0.00 along c). Another strong transition lies only 0.04 eV higher, and isn't counted.", "Some polarisation reaches 1 per μm at 2.65 eV, and at 2.89 eV all of them do, a spread of 0.24 eV. By axis, it is first reached at 2.65 eV along a, 2.89 eV along b and 2.69 eV along c.", "Up to 10 eV, the mean ε₂, smoothed, has a peak of 5.8 at 8.4 eV.", "The mean index rises by 0.1208 from 656 to 486 nm, for an Abbe number of 10.9, which doesn't count, since the crystal absorbs at or near those wavelengths.", "Sunlight (AM1.5G) offers 4.6 mA/cm² above the band gap of 2.64 eV, of which a film 500 nm thick on a mirror, with no reflection at its front, absorbs 4.1. With only the radiative loss of a perfect absorber with that gap, a film's efficiency would be 8.9%."]}, "run_times": {"this_property": ["HSE06 single point with band energies (16 atoms, 54 k-points, bands at 2 k-points): 60 s on 16 vCPUs (Intel Xeon).", "r²SCAN single point with independent-particle optics, 2 runs (16 atoms, 96 k-points): 23 s (1 k-point for the optics, 23 empty bands) and 4.0 min (46 empty bands) on 4 vCPUs (AMD EPYC).", "Together these used 34 vCPU-minutes."]}}